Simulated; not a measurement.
{"material": "amorphous La₀.₆Al₀.₄O₁.₅ on InGaSb₂", "family": "amorphous insulators on silicon, germanium and other cubic channels", "design": {"channel": "InGaSb2", "host": "La", "guest": "Al", "share": 0.4, "nitrogen": 0}, "what": "one periodic stack of amorphous La₀.₆Al₀.₄O₁.₅ and InGaSb₂(001), with two interfaces", "formula": "Al26Ga24In24La40O111Sb40", "method": "A stack is periodic, with two abrupt interfaces on InGaSb₂(001), and has no native oxide, interlayer, hydrogen or fixed charge. Both of the channel's faces end in Ga and In. The insulator has just enough extra anions to take the electrons of the faces' cut bonds. The channel is an unstrained, ordered cell of eight atoms, and not a random alloy. The insulator was melted and quenched between the faces by the learned potential PET-MAD, with every mass set to 25 u, under restraints that keep the channel whole, its back bonds free of anions, the anions apart and the film unpolarised. Then r²SCAN relaxed it for up to about eight steps at one k-point, with the channel's inner planes held, and lined up the two sides by the potentials at their atoms. The insulator's edges are medians over 6 cells of the glass alone, which PET-MAD quenched and r²SCAN relaxed. They are from PBE0 with 1/ε∞ of exact exchange, in one snapshot of PET-MAD's zero-point and 300 K vibrations. The channel's edges are HSE06's at r²SCAN's lattice, with the valence edge raised as spin–orbit coupling raises r²SCAN's. The code is our DFT code, but for the channel's lattice and spin–orbit shift and the glass's ε∞, which are VASP's.", "check_against_measurements": {"summary": "This method failed its check, against internal photoemission from one group on 12 channels and photoemission from seven groups on silicon. Between channels, a change in the insulator's conduction edge over the channel's valence edge was 0.68 eV off (root mean square), where 0.5 was allowed and predicting no change gives 0.70. A change of insulator was 0.69 eV off for electrons, against 0.64, and 0.87 for holes, against 0.92. Without silica, both were about twice as far off as predicting no change. Against internal photoemission, the conduction edges of insulators other than silica lay 0.5 eV too low on silicon, on average, and 0.5 eV too high on germanium. Barriers for holes were 0.7 eV too high on average, and Al₂O₃'s and HfO₂'s on silicon 0.9 to 2.3 eV too high. Nine of the alloy channels weren't compared, SiGe among them. The channel's gap, which the barrier for electrons subtracts, is unchecked, as are the density, the permittivity and the bonds.", "properties": {}}, "caveats": ["The potential feels no long-range field, and it sets where the ions near the interface end up, and so the interface's dipole. Melting eight pairs again in r²SCAN moved their mean barriers by up to 0.7 eV, and the standard errors leave that out.", "A stack has a gap if r²SCAN gives it over 0.3 eV at its one k-point. The others are averaged in, and the mean is unsound if they are the majority.", "By our own rule, a cell is partly crystallised if its cations' strongest Bragg peak is over half a perfect crystal's. Glassy ones have 0.15 to 0.4 of it, and some lie between.", "The hybrid's gaps of these glasses can miss those of real films by about 2 eV either way. Silica's is 9.9 eV against a measured 8.9 (Afanas'ev and Stesmans, 2000)."], "caution": "Some of these results are doubtful; see the notes after them.", "this_stack": {"electron_barrier_ev": 3.337, "hole_barrier_ev": 2.51, "r2scan_gap_at_one_k_point_ev": 1.091}, "mean_of_all_stacks": {"electron_barrier_ev": 2.95, "hole_barrier_ev": 2.897, "percent_with_a_gap": 100.0}, "partly_crystallised": false, "strongest_bragg_peak_of_the_cations": 0.17, "mean_atom_of_the_channel_faces": {"bonds_to_insulator_anions": 1.938, "bonds_to_insulator_cations": 0.125, "bonds_along_the_face": 0.0, "share_with_under_four_bonds": 0.25}, "largest_force_left_ev_angstrom": 0.473, "quench_ps": 13.8, "structure_from_learned_potential": {"lattice_angstrom": [[12.697, 0.0, 0.0], [0.0, 12.697, 0.0], [0.0, 0.0, 34.462]], "sites_fractional": [["Ga", 0.9515, 0.9743, 0.458], ["In", 0.2498, 0.2505, 0.4481], ["Ga", 0.0081, 0.3885, 0.4743], ["In", 0.2625, 0.7662, 0.46], ["Ga", 0.4951, 0.0519, 0.4804], ["In", 0.7156, 0.2292, 0.462], ["Ga", 0.5437, 0.5309, 0.4654], ["In", 0.7888, 0.7781, 0.4295], ["Sb", 0.1091, 0.3775, 0.4094], ["Sb", 0.3977, 0.1187, 0.4156], ["Sb", 0.1097, 0.8773, 0.4173], ["Sb", 0.3969, 0.6306, 0.419], ["Sb", 0.6214, 0.385, 0.4157], ["Sb", 0.8718, 0.1292, 0.4148], ["Sb", 0.6015, 0.8822, 0.4153], ["Sb", 0.9124, 0.6078, 0.4173], ["Ga", 0.9925, 0.2442, 0.3672], ["In", 0.2509, 0.9987, 0.37], ["Ga", 0.0001, 0.745, 0.3686], ["In", 0.2592, 0.5129, 0.3693], ["Ga", 0.5061, 0.2544, 0.3694], ["In", 0.7446, 0.9981, 0.3686], ["Ga", 0.5053, 0.7534, 0.3676], ["In", 0.7612, 0.5097, 0.3695], ["Sb", 0.1164, 0.125, 0.3224], ["Sb", 0.3836, 0.375, 0.3224], ["Sb", 0.1164, 0.625, 0.3224], ["Sb", 0.3836, 0.875, 0.3224], ["Sb", 0.6164, 0.125, 0.3224], ["Sb", 0.8836, 0.375, 0.3224], ["Sb", 0.6164, 0.625, 0.3224], ["Sb", 0.8836, 0.875, 0.3224], ["Ga", 0.0, 0.0, 0.2763], ["In", 0.25, 0.25, 0.2763], ["Ga", 0.0, 0.5, 0.2763], ["In", 0.25, 0.75, 0.2763], ["Ga", 0.5, 0.0, 0.2763], ["In", 0.75, 0.25, 0.2763], ["Ga", 0.5, 0.5, 0.2763], ["In", 0.75, 0.75, 0.2763], ["Sb", 0.1164, 0.375, 0.2303], ["Sb", 0.3836, 0.125, 0.2303], ["Sb", 0.1164, 0.875, 0.2303], ["Sb", 0.3836, 0.625, 0.2303], ["Sb", 0.6164, 0.375, 0.2303], ["Sb", 0.8836, 0.125, 0.2303], ["Sb", 0.6164, 0.875, 0.2303], ["Sb", 0.8836, 0.625, 0.2303], ["Ga", 0.0, 0.25, 0.1842], ["In", 0.25, 0.0, 0.1842], ["Ga", 0.0, 0.75, 0.1842], ["In", 0.25, 0.5, 0.1842], ["Ga", 0.5, 0.25, 0.1842], ["In", 0.75, 0.0, 0.1842], ["Ga", 0.5, 0.75, 0.1842], ["In", 0.75, 0.5, 0.1842], ["Sb", 0.1164, 0.125, 0.1382], ["Sb", 0.3836, 0.375, 0.1382], ["Sb", 0.1164, 0.625, 0.1382], ["Sb", 0.3836, 0.875, 0.1382], ["Sb", 0.6164, 0.125, 0.1382], ["Sb", 0.8836, 0.375, 0.1382], ["Sb", 0.6164, 0.625, 0.1382], ["Sb", 0.8836, 0.875, 0.1382], ["Ga", 0.9987, 0.9978, 0.0898], ["In", 0.266, 0.2369, 0.0897], ["Ga", 0.0028, 0.4969, 0.0929], ["In", 0.2407, 0.7615, 0.0921], ["Ga", 0.5127, 0.9866, 0.0921], ["In", 0.7512, 0.2507, 0.0904], ["Ga", 0.5007, 0.4986, 0.096], ["In", 0.7493, 0.7576, 0.0895], ["Sb", 0.1341, 0.3833, 0.0486], ["Sb", 0.4031, 0.1044, 0.0449], ["Sb", 0.1098, 0.8766, 0.0412], ["Sb", 0.4054, 0.6461, 0.0572], ["Sb", 0.6196, 0.3903, 0.0486], ["Sb", 0.8875, 0.1375, 0.0401], ["Sb", 0.6443, 0.9022, 0.0395], ["Sb", 0.8875, 0.6216, 0.0477], ["Ga", 0.9883, 0.3007, 0.0029], ["In", 0.1986, 0.0648, 0.0043], ["Ga", 0.0256, 0.7066, 0.9995], ["In", 0.2585, 0.5435, 0.0143], ["Ga", 0.5326, 0.2393, 0.0078], ["In", 0.749, 0.095, 0.9755], ["Ga", 0.5364, 0.7478, 0.0072], ["In", 0.7314, 0.5307, 1.0], ["O", 0.1627, 0.1967, 0.8141], ["O", 0.2664, 0.2982, 0.7245], ["O", 0.995, 0.1819, 0.873], ["O", 0.631, 0.6229, 0.4913], ["Al", 0.3564, 0.4497, 0.5202], ["O", 0.9855, 0.0339, 0.5074], ["O", 0.2465, 0.6094, 0.8201], ["O", 0.6838, 0.4687, 0.6733], ["O", 0.9786, 0.2569, 0.4934], ["La", 0.615, 0.547, 0.5563], ["O", 0.3067, 0.0991, 0.7125], ["O", 0.1588, 0.6527, 0.9856], ["O", 0.8198, 0.8333, 0.7775], ["Al", 0.3242, 0.9851, 0.7419], ["O", 0.2465, 0.9711, 0.9487], ["La", 0.8827, 0.3126, 0.5526], ["La", 0.812, 0.9524, 0.7236], ["O", 0.9099, 0.9275, 0.653], ["Al", 0.0567, 0.817, 0.8528], ["La", 0.586, 0.6087, 0.8244], ["Al", 0.3713, 0.3663, 0.6126], ["La", 0.6744, 0.325, 0.9094], ["O", 0.0938, 0.2007, 0.5593], ["Al", 0.5671, 0.0451, 0.7194], ["La", 0.6532, 0.1625, 0.7955], ["Al", 0.912, 0.2115, 0.8304], ["La", 0.6618, 0.1089, 0.5486], ["La", 0.7978, 0.4351, 0.8125], ["O", 0.3708, 0.7678, 0.764], ["La", 0.8058, 0.8293, 0.6058], ["La", 0.6948, 0.8619, 0.8193], ["Al", 0.917, 0.6544, 0.824], ["La", 0.824, 0.0308, 0.8775], ["O", 0.7791, 0.6556, 0.8375], ["O", 0.6345, 0.4371, 0.8525], ["O", 0.8593, 0.7643, 0.708], ["La", 0.2901, 0.206, 0.5443], ["La", 0.499, 0.6166, 0.9278], ["La", 0.6378, 0.8054, 0.5145], ["La", 0.3468, 0.0682, 0.6405], ["La", 0.9115, 0.6084, 0.5529], ["Al", 0.6043, 0.0045, 0.6415], ["O", 0.7683, 0.5165, 0.9403], ["O", 0.0213, 0.4538, 0.5964], ["La", 0.1388, 0.8546, 0.5675], ["La", 0.3619, 0.9021, 0.844], ["Al", 0.3512, 0.6994, 0.5457], ["O", 0.7316, 0.265, 0.5208], ["La", 0.7325, 0.6368, 0.721], ["O", 0.0044, 0.9485, 0.859], ["O", 0.3608, 0.7636, 0.6685], ["O", 0.5482, 0.1756, 0.7367], ["O", 0.8964, 0.2831, 0.6248], ["O", 0.884, 0.6245, 0.7692], ["O", 0.343, 0.752, 0.886], ["O", 0.3031, 0.3471, 0.4924], ["Al", 0.8926, 0.4529, 0.9416], ["O", 0.7804, 0.8629, 0.8799], ["La", 0.1806, 0.5418, 0.5888], ["La", 0.7887, 0.6994, 0.9051], ["La", 0.8327, 0.112, 0.6399], ["La", 0.5749, 0.3737, 0.7442], ["O", 0.6853, 0.0352, 0.685], ["Al", 0.1916, 0.1917, 0.7037], ["O", 0.6485, 0.2257, 0.9751], ["O", 0.2795, 0.7928, 0.5178], ["La", 0.4468, 0.3732, 0.8554], ["O", 0.3044, 0.5763, 0.53], ["La", 0.3324, 0.2147, 0.7775], ["La", 0.1028, 0.4327, 0.816], ["O", 0.6794, 0.055, 0.9229], ["O", 0.4924, 0.9699, 0.5962], ["O", 0.4982, 0.2808, 0.8009], ["O", 0.2924, 0.0082, 0.5692], ["O", 0.1175, 0.8127, 0.9038], ["O", 0.9591, 0.8944, 0.5691], ["O", 0.9533, 0.322, 0.8057], ["La", 0.0833, 0.993, 0.918], ["La", 0.9573, 0.2451, 0.7397], ["La", 0.074, 0.9806, 0.6889], ["O", 0.25, 0.405, 0.636], ["La", 0.8448, 0.4632, 0.6392], ["O", 0.3284, 0.4863, 0.9629], ["La", 0.432, 0.6428, 0.7163], ["O", 0.7469, 0.3061, 0.7659], ["La", 0.192, 0.7474, 0.769], ["Al", 0.0485, 0.6629, 0.9129], ["O", 0.0744, 0.684, 0.5667], ["Al", 0.9371, 0.7742, 0.7568], ["La", 0.3548, 0.1356, 0.9265], ["O", 0.3651, 0.2267, 0.611], ["La", 0.162, 0.4289, 0.9297], ["O", 0.4917, 0.4387, 0.6164], ["O", 0.9125, 0.5485, 0.6932], ["O", 0.0844, 0.298, 0.6893], ["O", 0.3237, 0.3918, 0.5651], ["O", 0.4328, 0.7554, 0.9695], ["La", 0.9968, 0.7183, 0.6642], ["O", 0.1493, 0.8418, 0.6386], ["O", 0.3077, 0.0256, 0.7915], ["Al", 0.8893, 0.9928, 0.5444], ["O", 0.1046, 0.1261, 0.7369], ["O", 0.7262, 0.7031, 0.5585], ["Al", 0.2893, 0.6322, 0.8681], ["O", 0.6605, 0.9987, 0.7615], ["O", 0.463, 0.9527, 0.7414], ["O", 0.0066, 0.7555, 0.805], ["O", 0.6123, 0.6838, 0.8864], ["O", 0.6332, 0.0921, 0.4785], ["O", 0.8992, 0.4092, 0.9903], ["O", 0.5835, 0.7408, 0.7453], ["O", 0.1293, 0.3449, 0.8748], ["Al", 0.9769, 0.5658, 0.7377], ["O", 0.4891, 0.7094, 0.5548], ["O", 0.4953, 0.0237, 0.6722], ["O", 0.9094, 0.1086, 0.7008], ["O", 0.4733, 0.4666, 0.6987], ["O", 0.0474, 0.6858, 0.7304], ["O", 0.9701, 0.7257, 0.9514], ["O", 0.5348, 0.2078, 0.8885], ["Al", 0.3266, 0.5243, 0.7903], ["O", 0.1805, 0.6058, 0.9], ["O", 0.4627, 0.5286, 0.7843], ["O", 0.4049, 0.5519, 0.8702], ["O", 0.782, 0.4738, 0.5729], ["O", 0.4498, 0.0109, 0.8908], ["O", 0.7555, 0.9383, 0.5453], ["O", 0.8562, 0.8739, 0.4717], ["O", 0.6645, 0.104, 0.6135], ["La", 0.2658, 0.7882, 0.9472], ["O", 0.0475, 0.2735, 0.9531], ["O", 0.7843, 0.2213, 0.8498], ["O", 0.8953, 0.1087, 0.9357], ["O", 0.5148, 0.8331, 0.8154], ["Al", 0.1352, 0.212, 0.8627], ["O", 0.2945, 0.7245, 0.5932], ["O", 0.2125, 0.9079, 0.732], ["O", 0.5527, 0.6344, 0.6555], ["O", 0.9717, 0.7059, 0.872], ["O", 0.1675, 0.1289, 0.6562], ["O", 0.1826, 0.1483, 0.4893], ["O", 0.8798, 0.6551, 0.6191], ["O", 0.4193, 0.2668, 0.976], ["O", 0.6499, 0.8718, 0.6342], ["La", 0.4949, 0.7799, 0.6219], ["Al", 0.95, 0.2308, 0.9199], ["O", 0.9561, 0.4671, 0.5119], ["O", 0.6235, 0.6497, 0.9826], ["O", 0.1986, 0.1166, 0.891], ["O", 0.9223, 0.1092, 0.7967], ["O", 0.2968, 0.3965, 0.8069], ["Al", 0.5526, 0.4942, 0.6578], ["O", 0.6485, 0.0335, 0.8468], ["O", 0.0006, 0.5274, 0.9255], ["Al", 0.06, 0.156, 0.5118], ["O", 0.1739, 0.6255, 0.6533], ["Al", 0.4062, 0.3788, 0.9477], ["O", 0.4528, 0.1172, 0.529], ["Al", 0.2461, 0.7412, 0.6426], ["La", 0.0936, 0.0179, 0.7939], ["La", 0.0895, 0.2801, 0.6228], ["O", 0.4915, 0.4683, 0.5107], ["Al", 0.5754, 0.0726, 0.8882], ["O", 0.2751, 0.5678, 0.7448], ["Al", 0.4227, 0.9911, 0.5529], ["O", 0.9995, 0.9021, 0.7438], ["O", 0.4895, 0.9279, 0.5125], ["La", 0.1968, 0.4511, 0.7007], ["O", 0.957, 0.5236, 0.8312], ["O", 0.8666, 0.3384, 0.9136], ["Al", 0.4924, 0.8327, 0.7648], ["O", 0.8567, 0.1148, 0.5667], ["O", 0.0524, 0.4572, 0.749], ["O", 0.5243, 0.4256, 0.9286], ["O", 0.6783, 0.5225, 0.7694], ["O", 0.1792, 0.8562, 0.8271], ["O", 0.329, 0.3218, 0.91]]}, "structure_after_r2scan": {"lattice_angstrom": [[12.697, 0.0, 0.0], [0.0, 12.697, 0.0], [0.0, 0.0, 34.462]], "sites_fractional": [["Ga", 0.9685, 0.9811, 0.4565], ["In", 0.238, 0.2511, 0.4467], ["Ga", 0.9996, 0.3788, 0.4733], ["In", 0.2568, 0.7672, 0.4613], ["Ga", 0.4786, 0.0487, 0.4777], ["In", 0.702, 0.2217, 0.4594], ["Ga", 0.5273, 0.5278, 0.4634], ["In", 0.7892, 0.7916, 0.4386], ["Sb", 0.0989, 0.3778, 0.4082], ["Sb", 0.3893, 0.126, 0.4139], ["Sb", 0.1116, 0.8755, 0.4153], ["Sb", 0.3897, 0.6348, 0.4179], ["Sb", 0.6154, 0.3841, 0.4151], ["Sb", 0.8705, 0.1294, 0.4154], ["Sb", 0.6008, 0.8814, 0.4157], ["Sb", 0.907, 0.62, 0.4192], ["Ga", 0.9881, 0.2407, 0.3664], ["In", 0.2509, 0.9997, 0.3695], ["Ga", 0.9975, 0.7461, 0.3679], ["In", 0.2553, 0.5096, 0.37], ["Ga", 0.5046, 0.2552, 0.3685], ["In", 0.7449, 0.9972, 0.369], ["Ga", 0.5061, 0.7525, 0.3674], ["In", 0.7599, 0.5103, 0.3711], ["Sb", 0.1164, 0.125, 0.3224], ["Sb", 0.3836, 0.375, 0.3224], ["Sb", 0.1164, 0.625, 0.3224], ["Sb", 0.3836, 0.875, 0.3224], ["Sb", 0.6164, 0.125, 0.3224], ["Sb", 0.8836, 0.375, 0.3224], ["Sb", 0.6164, 0.625, 0.3224], ["Sb", 0.8836, 0.875, 0.3224], ["Ga", 0.0, 0.0, 0.2763], ["In", 0.25, 0.25, 0.2763], ["Ga", 0.0, 0.5, 0.2763], ["In", 0.25, 0.75, 0.2763], ["Ga", 0.5, 0.0, 0.2763], ["In", 0.75, 0.25, 0.2763], ["Ga", 0.5, 0.5, 0.2763], ["In", 0.75, 0.75, 0.2763], ["Sb", 0.1164, 0.375, 0.2303], ["Sb", 0.3836, 0.125, 0.2303], ["Sb", 0.1164, 0.875, 0.2303], ["Sb", 0.3836, 0.625, 0.2303], ["Sb", 0.6164, 0.375, 0.2303], ["Sb", 0.8836, 0.125, 0.2303], ["Sb", 0.6164, 0.875, 0.2303], ["Sb", 0.8836, 0.625, 0.2303], ["Ga", 0.0, 0.25, 0.1842], ["In", 0.25, 0.0, 0.1842], ["Ga", 0.0, 0.75, 0.1842], ["In", 0.25, 0.5, 0.1842], ["Ga", 0.5, 0.25, 0.1842], ["In", 0.75, 0.0, 0.1842], ["Ga", 0.5, 0.75, 0.1842], ["In", 0.75, 0.5, 0.1842], ["Sb", 0.1164, 0.125, 0.1382], ["Sb", 0.3836, 0.375, 0.1382], ["Sb", 0.1164, 0.625, 0.1382], ["Sb", 0.3836, 0.875, 0.1382], ["Sb", 0.6164, 0.125, 0.1382], ["Sb", 0.8836, 0.375, 0.1382], ["Sb", 0.6164, 0.625, 0.1382], ["Sb", 0.8836, 0.875, 0.1382], ["Ga", 0.9919, 0.0054, 0.0909], ["In", 0.2562, 0.2457, 0.0922], ["Ga", 0.9998, 0.4977, 0.0925], ["In", 0.2445, 0.7574, 0.0928], ["Ga", 0.5109, 0.9869, 0.0919], ["In", 0.7518, 0.2511, 0.0898], ["Ga", 0.5003, 0.499, 0.0961], ["In", 0.7471, 0.7616, 0.088], ["Sb", 0.1275, 0.3801, 0.0478], ["Sb", 0.4017, 0.1218, 0.0487], ["Sb", 0.0969, 0.869, 0.0449], ["Sb", 0.4043, 0.6419, 0.0554], ["Sb", 0.6177, 0.391, 0.0477], ["Sb", 0.8804, 0.1308, 0.0387], ["Sb", 0.6335, 0.9002, 0.0364], ["Sb", 0.8804, 0.6186, 0.0458], ["Ga", 0.9841, 0.2904, 0.0024], ["In", 0.2368, 0.0134, 0.0134], ["Ga", 0.0259, 0.6909, 0.9986], ["In", 0.2612, 0.5308, 0.0141], ["Ga", 0.532, 0.2456, 0.0038], ["In", 0.7388, 0.0861, 0.9729], ["Ga", 0.5213, 0.7481, 0.0024], ["In", 0.7143, 0.5389, 0.9977], ["O", 0.1434, 0.1895, 0.8118], ["O", 0.2436, 0.2936, 0.7223], ["O", 0.9809, 0.1772, 0.8722], ["O", 0.6162, 0.617, 0.489], ["Al", 0.3394, 0.4502, 0.5184], ["O", 0.9954, 0.0256, 0.5074], ["O", 0.2229, 0.6005, 0.8194], ["O", 0.6651, 0.4495, 0.6708], ["O", 0.9706, 0.2461, 0.4909], ["La", 0.6015, 0.5316, 0.5551], ["O", 0.287, 0.0948, 0.7104], ["O", 0.1609, 0.6435, 0.9895], ["O", 0.8042, 0.8321, 0.7767], ["Al", 0.3081, 0.9798, 0.739], ["O", 0.2324, 0.983, 0.9546], ["La", 0.8643, 0.2988, 0.5489], ["La", 0.7943, 0.9438, 0.7211], ["O", 0.8977, 0.9115, 0.6491], ["Al", 0.0451, 0.8166, 0.8514], ["La", 0.5743, 0.6023, 0.8186], ["Al", 0.3557, 0.3677, 0.6112], ["La", 0.6647, 0.3184, 0.9052], ["O", 0.0879, 0.2006, 0.5576], ["Al", 0.5522, 0.0351, 0.7147], ["La", 0.6392, 0.1539, 0.792], ["Al", 0.8954, 0.2065, 0.8294], ["La", 0.6493, 0.0928, 0.5446], ["La", 0.7841, 0.4281, 0.8077], ["O", 0.3538, 0.7622, 0.7635], ["La", 0.7859, 0.8187, 0.6012], ["La", 0.675, 0.8546, 0.8171], ["Al", 0.9048, 0.6478, 0.8229], ["La", 0.8122, 0.0219, 0.8741], ["O", 0.7674, 0.6503, 0.8362], ["O", 0.6231, 0.4319, 0.848], ["O", 0.837, 0.7564, 0.7072], ["La", 0.2819, 0.2061, 0.5427], ["La", 0.4777, 0.6147, 0.923], ["La", 0.6033, 0.7907, 0.516], ["La", 0.3285, 0.0677, 0.6379], ["La", 0.8974, 0.596, 0.5528], ["Al", 0.585, 0.9937, 0.6361], ["O", 0.7619, 0.5124, 0.9405], ["O", 0.0014, 0.4521, 0.5946], ["La", 0.1169, 0.8498, 0.5665], ["La", 0.3389, 0.8982, 0.8424], ["Al", 0.3304, 0.6947, 0.5459], ["O", 0.7127, 0.2565, 0.5178], ["La", 0.7113, 0.6281, 0.7162], ["O", 0.9863, 0.9451, 0.8577], ["O", 0.3426, 0.7447, 0.6685], ["O", 0.541, 0.1688, 0.73], ["O", 0.8816, 0.2685, 0.6194], ["O", 0.8662, 0.618, 0.7684], ["O", 0.3285, 0.739, 0.8852], ["O", 0.2841, 0.3492, 0.4911], ["Al", 0.8805, 0.441, 0.9437], ["O", 0.7631, 0.8559, 0.8786], ["La", 0.1632, 0.537, 0.5875], ["La", 0.7649, 0.6921, 0.9018], ["La", 0.821, 0.0947, 0.6348], ["La", 0.568, 0.3548, 0.7354], ["O", 0.6677, 0.019, 0.6803], ["Al", 0.1695, 0.1874, 0.7016], ["O", 0.6468, 0.2229, 0.9729], ["O", 0.2612, 0.7925, 0.5191], ["La", 0.4376, 0.3668, 0.8504], ["O", 0.2851, 0.5756, 0.5268], ["La", 0.312, 0.2098, 0.7748], ["La", 0.0861, 0.4225, 0.813], ["O", 0.6654, 0.0502, 0.9207], ["O", 0.4807, 0.9613, 0.5918], ["O", 0.4851, 0.2707, 0.7959], ["O", 0.2774, 0.0094, 0.5679], ["O", 0.1251, 0.8383, 0.8975], ["O", 0.9364, 0.8752, 0.5619], ["O", 0.9388, 0.3126, 0.803], ["La", 0.0693, 0.9965, 0.9167], ["La", 0.9327, 0.2392, 0.7363], ["La", 0.06, 0.9725, 0.6866], ["O", 0.2337, 0.404, 0.6342], ["La", 0.8295, 0.4499, 0.6374], ["O", 0.3197, 0.4765, 0.961], ["La", 0.418, 0.6315, 0.7185], ["O", 0.7413, 0.2928, 0.7599], ["La", 0.1732, 0.7423, 0.7658], ["Al", 0.0295, 0.6372, 0.9107], ["O", 0.0575, 0.6765, 0.5649], ["Al", 0.9178, 0.767, 0.7558], ["La", 0.3478, 0.1324, 0.923], ["O", 0.3515, 0.2283, 0.6095], ["La", 0.1555, 0.4154, 0.9283], ["O", 0.4762, 0.4426, 0.6136], ["O", 0.8895, 0.5394, 0.6919], ["O", 0.062, 0.2931, 0.6868], ["O", 0.31, 0.3927, 0.5635], ["O", 0.4125, 0.7547, 0.967], ["La", 0.9748, 0.7131, 0.6624], ["O", 0.1351, 0.8373, 0.6372], ["O", 0.296, 0.0202, 0.7888], ["Al", 0.8707, 0.9682, 0.5326], ["O", 0.0834, 0.1202, 0.7345], ["O", 0.7028, 0.6873, 0.5583], ["Al", 0.2704, 0.6225, 0.8666], ["O", 0.6409, 0.9919, 0.7579], ["O", 0.4458, 0.944, 0.7358], ["O", 0.9889, 0.7507, 0.8036], ["O", 0.5936, 0.6779, 0.8817], ["O", 0.6177, 0.085, 0.4735], ["O", 0.8997, 0.4021, 0.9918], ["O", 0.5687, 0.7328, 0.7494], ["O", 0.1182, 0.3379, 0.8732], ["Al", 0.9557, 0.5596, 0.7358], ["O", 0.4679, 0.7026, 0.5545], ["O", 0.4777, 0.0177, 0.6675], ["O", 0.8887, 0.1, 0.6968], ["O", 0.4555, 0.4575, 0.6961], ["O", 0.0269, 0.6786, 0.7283], ["O", 0.9905, 0.7228, 0.9493], ["O", 0.5234, 0.2014, 0.8856], ["Al", 0.3061, 0.5181, 0.7898], ["O", 0.1651, 0.6036, 0.9012], ["O", 0.4414, 0.5273, 0.7843], ["O", 0.3806, 0.5382, 0.8697], ["O", 0.7651, 0.4587, 0.5714], ["O", 0.4377, 0.0061, 0.8887], ["O", 0.7303, 0.9184, 0.5401], ["O", 0.8632, 0.897, 0.4773], ["O", 0.6535, 0.0915, 0.6095], ["La", 0.2415, 0.7757, 0.9438], ["O", 0.0411, 0.2558, 0.9525], ["O", 0.7685, 0.2258, 0.8485], ["O", 0.8835, 0.0971, 0.9349], ["O", 0.4924, 0.8431, 0.8138], ["Al", 0.1209, 0.2055, 0.8606], ["O", 0.2764, 0.7148, 0.5932], ["O", 0.1968, 0.9021, 0.7292], ["O", 0.5482, 0.6292, 0.6592], ["O", 0.9661, 0.7019, 0.8717], ["O", 0.1491, 0.1246, 0.6539], ["O", 0.1769, 0.146, 0.4871], ["O", 0.8588, 0.6442, 0.6179], ["O", 0.4158, 0.2612, 0.973], ["O", 0.6294, 0.8597, 0.6303], ["La", 0.4763, 0.7669, 0.6226], ["Al", 0.938, 0.2201, 0.9201], ["O", 0.9376, 0.4567, 0.5087], ["O", 0.6129, 0.6568, 0.9763], ["O", 0.1888, 0.1121, 0.8884], ["O", 0.8966, 0.0988, 0.798], ["O", 0.2807, 0.3886, 0.8053], ["Al", 0.5371, 0.4892, 0.6565], ["O", 0.6382, 0.0285, 0.8442], ["O", 0.9879, 0.511, 0.9252], ["Al", 0.0563, 0.1508, 0.5112], ["O", 0.1499, 0.6195, 0.6518], ["Al", 0.4002, 0.3729, 0.944], ["O", 0.4406, 0.1122, 0.5266], ["Al", 0.2269, 0.7324, 0.6422], ["La", 0.0713, 0.0119, 0.7911], ["La", 0.074, 0.2763, 0.6205], ["O", 0.4745, 0.4641, 0.5079], ["Al", 0.5642, 0.0661, 0.8855], ["O", 0.256, 0.5602, 0.7441], ["Al", 0.4051, 0.9863, 0.5502], ["O", 0.9824, 0.8932, 0.741], ["O", 0.4612, 0.9225, 0.5074], ["La", 0.1751, 0.4486, 0.6987], ["O", 0.943, 0.5169, 0.8309], ["O", 0.853, 0.3256, 0.9172], ["Al", 0.4739, 0.8302, 0.7635], ["O", 0.8394, 0.0929, 0.5568], ["O", 0.0313, 0.4511, 0.7471], ["O", 0.5167, 0.4235, 0.9257], ["O", 0.6616, 0.5109, 0.7642], ["O", 0.1604, 0.8527, 0.8219], ["O", 0.3198, 0.3147, 0.9078]]}, "definitions": "The barrier for holes is the channel's valence edge less the insulator's, and that for electrons is the insulator's conduction edge less the channel's. By our own rule, the glass's valence edge passes over one filled level for every 20 anions, which in oxides usually puts it 0.2 to 0.7 eV under the highest, and with nitrogen can put it further. Its conduction edge passes over up to as many empty levels that are spread over fewer than ten atoms.", "notes_on_the_results": {"caveats": ["The channel has next to no gap in this calculation, and any that the real one has would lower the barrier for electrons."]}, "run_times": ["r²SCAN and HSE06 on the channel's crystal in our DFT code (8 atoms): 296 s on 16 vCPUs (Intel Xeon).", "melt, quench and vibrations of the glass with PET-MAD, 6 runs (100 atoms): 806 to 864 s each on 4 vCPUs (Intel Xeon).", "r²SCAN relaxation of the glass in our DFT code, 6 runs (100 atoms): 93 to 363 s each on 16 vCPUs (AMD EPYC, Intel Xeon).", "levels of the glass in our DFT code, once with HSE06 and twice with dielectric-dependent PBE0, 6 runs (100 atoms): 216 to 385 s each on 16 vCPUs (AMD EPYC).", "melt and quench of the insulator on the channel with PET-MAD, 10 runs (265 atoms): 784 to 1,376 s each on 16 vCPUs (AMD EPYC, Intel Xeon).", "r²SCAN relaxation of the stack in our DFT code, 10 runs (265 atoms): 485 to 908 s each on 16 vCPUs (AMD EPYC, Intel Xeon)."]}